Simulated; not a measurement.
{"subject": "Diffusion of one Co adatom on two layers of pseudomorphic Ag on Pt(111)", "series": ["Adatoms on two layers of pseudomorphic Ag on Pt(111), in which the adatom changes", "Co adatoms on Pt(111), with a pseudomorphic cap beneath them, in which the cap changes"], "substrate": "The cell has Ag₃₂Pt₄₈ and one adatom, in 11.08 × 11.08 Å at 60°, and is 24.6 Å high. It was cut from the fcc crystal (a = 3.918 Å in PBEsol), with close-packed rows along x, and its lowest 32 atoms are held. The added element's arrangement is a chosen model, begun on the sites that continue the metal's own stacking, and wasn't compared with others, such as mixed, clustered or misfitted ones. The clean slab was relaxed in each semilocal method, also from one random shake, which found nothing lower by over 0.02 eV. No other reconstruction was tried, whatever the real face does.", "method": {"PBEsol": "Plane-wave PAW in the DFT code, with a cutoff of 420 eV (the middle of a smooth one), 3 × 3 k-points centred on Γ, Gaussian smearing of 0.15 eV extrapolated to zero, and a dipole correction. Spin is collinear, with a free moment. Each site and saddle is converged to 0.03 eV/Å on DFT's own forces, and each saddle's DFT curvature along its path is negative or nearly zero, unless a doubt says otherwise. Forces had an SCF tolerance of 1e-6 eV an atom, which is looser than the default. Each energy had the default, and the program's search for lower electronic states. In a magnetic slab that search keeps the order of the slab's moments.", "r²SCAN+rVV10": "Converged in the same way at its own lattice constant (+0.2%), with a cutoff of 570 eV. Its points began at PBEsol's, and it had no search of its own for other sites or paths.", "RPBE": "Converged in the same way at its own lattice constant (+1.9%), with a cutoff of 420 eV. Its points began at PBEsol's, and it had no search of its own for other sites or paths.", "search": "The learned potential PET-OMat-S v1.0.0 and then PET-OMAD-S v1.0.0, corrected to this case's 19 PBEsol points, proposed the structures. From 6 unlike places it found 2 sites and traced 1 path between sites, and 4 exchanges with one surface atom, of which DFT followed the lowest if it came within about 0.6 eV of the hops. Every energy here is DFT's, but which sites a saddle joins, and the stability of each point in other directions, rest on that corrected potential. An exchange that DFT didn't follow can still end far below the adatom's lowest site.", "left_out": "The energies have no zero-point or thermal part, and no spin–orbit coupling. The cell is neutral, and the surface has no defects but those named."}, "known_errors": ["No measurement on a strained, capped, alloyed or partly covered metal was compared. Against 87 measured barriers on flat faces, mostly of metals, r²SCAN+rVV10's median error is 26% (0.08 eV), more often too high than too low, which misses our mark of 20%. Between cases that share an adatom or a substrate and differ by over 0.1 eV, it has the right order in 169 of 186 pairs, with a mean error of 47% of the mean difference. The measurements have errors too, and those of different laboratories sometimes differ severalfold. On the 67 that all three have, the median errors are 25% in r²SCAN+rVV10, 26% in PBEsol and 19% in RPBE.", "Against 26 measured adsorption energies of metal atoms, nearly all on metals, r²SCAN+rVV10's median error is 26% (0.53 eV; always guessing the measured median gives 15%), and it binds too strongly in 21. That misses our mark of 10%.", "A harder search from other starts, begun on another potential, was made for 24 random cases of this sort. It changed none of 31 barriers by over 0.03 eV, and 2 more had a value in only one of the searches. Rearranged structures are only met by chance, and it met one over 0.1 eV below the usual search's lowest in 1 of those cases. In one its lowest site was 1.6 eV (20%) higher.", "In 15 random cases on flat metals, two more layers with a finer k-mesh and more vacuum changed barriers by a mean of 0.01 eV (2% of their mean size) and at most 0.03 eV, and adsorption energies by a mean of 0.04 eV (1% or less of their mean size) and at most 0.14 eV. In 1 case the larger cell gave no barrier. In one more the two cells' lowest sites were unlike structures, 2.8 eV apart.", "In 11 random cases on flat metals, a wider cell changed barriers by a mean of 0.01 eV (3% of their mean size) and at most 0.07 eV, and adsorption energies by a mean of 0.04 eV (1% of their mean size) and at most 0.11 eV. In one more the two cells' lowest sites were unlike structures, 1.1 eV apart."], "meanings": "An adsorption energy is from the clean slab and the free atom, and is negative where the atom binds. A barrier for hopping is the highest saddle on the lowest route that was found from the adatom's lowest site to a copy of it, less that site's energy. A structure counts as rearranged, and not as a site, if an atom of the slab has left its place, or if the adatom lies over 2 Å below where it would touch the slab from above (by covalent radii).", "doubts": ["Some of these results are doubtful; see the notes after them."], "energies_eV": {"barrier for hopping, in the easiest direction": {"PBEsol": 0.056, "r²SCAN+rVV10": 0.038, "RPBE": 0.01}, "adsorption energy": {"PBEsol": -2.83, "r²SCAN+rVV10": -2.663, "RPBE": -1.915}}, "agreement_between_methods": ["The barrier for hopping spans 0.046 eV among these 3 methods, or 133% of their mean size.", "The adsorption energy spans 0.915 eV among these 3 methods, or 37% of their mean size.", "They agree on the sign of each energy that more than one of them gives."], "rates_per_second": {"about": "At 25, 100, 250 and 400 °C, for crossing one copy of that saddle from the site that its barrier counts from, by transition-state theory with no tunnelling or recrossing. Every method takes PBEsol's prefactors, which treat the adatom alone, on a held slab, as a quantum harmonic oscillator. The prefactors haven't been checked against measurements, and an error of 0.1 eV in a barrier changes a rate 49-fold at 25 °C and 5.6-fold at 400 °C.", "hopping, in the easiest direction": {"prefactor": "2.2e12, 2.2e12, 2.2e12, 2.2e12 (from vibrations of 2.9, 2.9 and 5.5 THz at the site, and 3.8 and 5.6 THz across the saddle)", "note": "The barrier is under 3 kT from 25 °C in PBEsol, r²SCAN+rVV10 and RPBE. The motion is then no longer by separate hops, and the rate is only a scale.", "PBEsol": "2.5e11, 3.9e11, 6.4e11, 8.4e11", "r²SCAN+rVV10": "5.0e11, 6.8e11, 9.5e11, 1.1e12", "RPBE": "1.5e12, 1.6e12, 1.8e12, 1.9e12", "fastest_over_slowest": "6, 4.2, 2.8, 2.2"}}, "routes_in_PBEsol": {"barrier for hopping, in the easiest direction": "Routes of this height span the whole plane. On the corrected potential one of them has 2 moves, of 1.6 and 1.6 Å, and advances by (-1.4, -2.4) Å."}, "sites_and_saddles_in_PBEsol": {"lowest site": {"place": "an fcc hollow (above no atom of the second layer)", "nearest_neighbours_A": "2 Ag at 2.52, 1 Ag at 2.53", "height_over_the_clean_slab's_outermost_atom_A": 1.9, "most_displaced_atom_of_the_slab": "Ag, by 0.04 Å", "adatom's_Bader_charge_e": 0.25, "adatom's_Hirshfeld_moment_muB": 2.13, "cell's_moment_muB": 2.22, "change_in_the_work_function_eV": -0.38, "atoms_around_the_adatom_A": "Co 0.00 0.00 0.00; Ag 0.00 1.63 -1.93; Ag 1.41 -0.82 -1.93; Ag -1.42 -0.82 -1.92; Ag 2.76 1.59 -1.86; Ag -2.77 1.59 -1.86; Ag 0.00 -3.20 -1.86"}, "saddle of the hop": {"energy_over_the_lowest_site_eV": 0.056, "place": "a bridge", "nearest_neighbours_A": "2 Ag at 2.47, 1 Ag at 2.88, 1 Ag at 2.90", "height_over_the_clean_slab's_outermost_atom_A": 1.87, "most_displaced_atom_of_the_slab": "Ag, by 0.18 Å", "adatom's_Bader_charge_e": 0.25, "adatom's_Hirshfeld_moment_muB": 2.14, "cell's_moment_muB": 2.18, "change_in_the_work_function_eV": -0.36, "adatom's_rough_share_of_the_motion_along_the_path": 0.97, "atoms_around_the_adatom_A": "Co 0.00 0.00 0.00; Ag -0.74 1.26 -1.99; Ag 0.73 -1.27 -1.99; Ag 2.01 1.16 -1.70; Ag -2.03 -1.17 -1.71; Ag 0.69 3.61 -1.86; Ag 3.47 -1.21 -1.86; Ag -3.49 1.20 -1.86; Ag -0.70 -3.62 -1.86"}, "other site 1": {"energy_over_the_lowest_site_eV": 0.014, "place": "an hcp hollow (above an atom of the second layer)", "nearest_neighbours_A": "3 Ag at 2.53", "height_over_the_clean_slab's_outermost_atom_A": 1.91, "most_displaced_atom_of_the_slab": "Ag, by 0.04 Å", "adatom's_Bader_charge_e": 0.25, "adatom's_Hirshfeld_moment_muB": 2.14, "cell's_moment_muB": 2.23, "change_in_the_work_function_eV": -0.38, "atoms_around_the_adatom_A": "Co 0.00 0.00 0.00; Ag 1.41 0.81 -1.93; Ag -1.41 0.81 -1.93; Ag 0.00 -1.63 -1.93; Ag 0.00 3.19 -1.87; Ag 2.77 -1.60 -1.87; Ag -2.77 -1.60 -1.87"}}, "clean_surface": {"work_function_eV": {"PBEsol": 4.76, "r²SCAN+rVV10": 4.68, "RPBE": 4.41}, "top_layer's_d_band_centre_from_the_Fermi_level_eV": {"PBEsol": {"Ag": -4.13}}, "largest_Hirshfeld_moment_of_an_atom_muB": {"PBEsol": 0.0, "r²SCAN+rVV10": 0.27, "RPBE": 0.0}}, "free_atom": {"moment_muB": {"PBEsol": 3.0, "r²SCAN+rVV10": 3.0, "RPBE": 3.0}}, "notes_on_the_results": {"doubts": ["The clean slab is magnetic in r²SCAN+rVV10 (up to 0.27 μB on an atom), but not in PBEsol and RPBE. That magnetism may be an error of the functional, which its values then carry."]}, "run_times": ["r²SCAN+rVV10 relaxation of a bulk metal in the DFT code (1 atoms): 10 s on 8 vCPUs (AMD EPYC).", "r²SCAN+rVV10 relaxation of a clean slab (80 atoms): 1,376 s on 16 vCPUs (AMD EPYC).", "PBEsol relaxation of a bulk metal in the DFT code (1 atoms): 7 s on 8 vCPUs (AMD EPYC).", "PBEsol relaxation of a clean slab, 2 runs (80 atoms): 58 to 284 s each on 16 vCPUs (AMD EPYC).", "search for sites and paths on the learned potential PET-OMat-S v1.0.0 (81 atoms): 201 s on 8 vCPUs (Intel Xeon).", "PBEsol single points that steer the search in the DFT code, 6 runs (81 atoms): 19 to 23 s each on one H100.", "search for sites and paths on the learned potential PET-OMAD-S v1.0.0, corrected to the DFT points so far, 2 runs (81 atoms): 113 to 192 s each on 8 vCPUs (Intel Xeon).", "PBEsol points that settle a minimum, and its search for lower states, in the DFT code, 2 runs (81 atoms): 38 to 40 s each on one H100.", "PBEsol points that settle a saddle, and its search for lower states, in the DFT code (81 atoms): 58 s on one H100.", "PBEsol single point of a clean slab, with the search for lower states, in the DFT code (80 atoms): 21 s on one H100.", "PBEsol states of a free atom in the DFT code (1 atoms): 26 s on 8 vCPUs (AMD EPYC).", "PBEsol single points for the adatom's vibrations in the DFT code, 2 runs (81 atoms): 40 to 50 s each on one H100.", "r²SCAN+rVV10 single point of a clean slab, with the search for lower states, in the DFT code (80 atoms): 51 s on one H100.", "r²SCAN+rVV10 states of a free atom in the DFT code (1 atoms): 275 s on 8 vCPUs (AMD EPYC).", "r²SCAN+rVV10 points that settle a minimum, and its search for lower states, in the DFT code, 2 runs (81 atoms): 76 to 131 s each on one H100.", "r²SCAN+rVV10 points that settle a saddle, and its search for lower states, in the DFT code (81 atoms): 152 s on one H100.", "RPBE relaxation of a bulk metal in the DFT code (1 atoms): 8 s on 8 vCPUs (AMD EPYC).", "RPBE relaxation of a clean slab, 2 runs (80 atoms): 76 to 295 s each on 16 vCPUs (AMD EPYC).", "RPBE single point of a clean slab, with the search for lower states, in the DFT code (80 atoms): 27 s on one H100.", "RPBE states of a free atom in the DFT code (1 atoms): 30 s on 8 vCPUs (AMD EPYC).", "RPBE points that settle a minimum, and its search for lower states, in the DFT code, 2 runs (81 atoms): 38 to 51 s each on one H100.", "RPBE points that settle a saddle, and its search for lower states, in the DFT code (81 atoms): 101 s on one H100."]}